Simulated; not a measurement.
{"material": "amorphous In₉₅Zn₅ oxide", "family": "amorphous oxide semiconductors", "design": {"base": "In", "second": "Zn", "second_percent": 5, "third": null, "third_percent": 0, "fourth": null, "fourth_percent": 0}, "nominal_atomic_percent": {"In": 38.38, "O": 59.6, "Zn": 2.02}, "method": "One cell of this glass, which learned potentials quenched from the melt and DFT then relaxed. One cell's values scatter about the glass's. Springs kept the hot anions from pairing. So fast a quench leaves more disorder than a real glass has, and the composition may really crystallise or unmix. VASP then calculated the cells in r²SCAN+rVV10 at one k-point, without spin. A cell counts as relaxed if no force is over 0.15 eV/Å. A learned potential proposes how the ions follow a strain or a field, and directions in which it slides are pinned. That can leave one cell's modulus a fifth too high. The moduli are Voigt's averages, an upper bound. Neighbours are counted within 1.32 times the cation's usual distance to its three nearest anions, and their means are over the cations. The mean bond length averages each kind of bond's median. The formation energy is from the elements' crystals and molecules, whose runs had their own cutoff and k-meshes, with no correction. The electrons' responses are plain r²SCAN's. The spectrum is of independent electrons on a finer mesh, with the empty bands raised by HSE06's shift. Tauc's line is fitted where α is 30,000 to 200,000 per cm, and no gap is given where it ends well below the cells' lowest transitions. The index is at 633 nm, from ε∞ in a finite field, with that spectrum's dispersion.", "check_against_measurements": {"summary": "Against measurements on dense films and bulk glasses of oxides and oxynitrides, this method's mean error, and its root-mean-square error in a change, were: density 1% low and 5% (45 cases); Young's modulus 18% low and 21% (29 cases); index 1% high and 3% (34 cases); dielectric constant κ 3% low and 37% (76 cases); Tauc gap 13% low and 23% (31 cases, and 1 with no value). Over amorphous materials of all sorts, they were 1% high and 2% for 50 bond lengths, and 1% high and 13% for 53 coordination numbers. No formation energy or thermal conductivity was compared.", "properties": {"density": {"bar": "met", "least_change_taken_as_resolved": "12%"}, "Young's modulus": {"bar": "missed, with an error in a change of 21% (23% among films), against a bar of 11% and 64% for predicting no change", "least_change_taken_as_resolved": "26%"}, "refractive index": {"bar": "missed, with an error in a change of 4.1% among films, against a bar of 3.5% and 19% for predicting no change", "least_change_taken_as_resolved": "7%"}, "dielectric constant κ": {"bar": "missed, with an error in a change of 37% (45% among films), against a bar of 15% and 90% for predicting no change", "least_change_taken_as_resolved": "57%"}, "mean bond length": {"bar": "missed, with an error in a change of 2.7% among films, against a bar of 2% and 22% for predicting no change", "least_change_taken_as_resolved": "4%"}, "mean coordination number": {"bar": "missed, with an error in a change of 13% (15% among films), against a bar of 10% and 69% for predicting no change", "least_change_taken_as_resolved": "17%"}}}, "atoms_in_the_cell": {"In": 38, "O": 59, "Zn": 2}, "density_g_per_cm3": 6.942, "youngs_modulus_gpa": 108.478, "mean_coordination": 5.6, "mean_bond_length_angstrom": 2.156, "formation_energy_ev_per_atom": -1.777, "bulk_modulus_gpa": 109.792, "shear_modulus_gpa": 40.618, "failures": [], "structure_from_the_learned_potential": {"cubic_cell_side_angstrom": 10.947, "positions_angstrom": {"In": [[8.297, 1.573, 8.056], [2.516, 2.732, 4.83], [5.399, 8.613, 10.838], [0.357, 2.37, 7.464], [2.794, 4.646, 7.398], [2.977, 7.072, 2.57], [9.852, 3.532, 2.024], [1.223, 1.232, 2.203], [6.147, 5.627, 1.638], [4.043, 3.242, 1.621], [5.609, 2.106, 6.175], [2.451, 7.568, 5.741], [0.121, 4.013, 10.039], [9.616, 8.067, 6.058], [0.29, 6.949, 8.96], [8.282, 4.83, 7.026], [2.543, 10.562, 5.23], [10.437, 0.793, 10.467], [5.903, 7.659, 7.611], [7.033, 2.925, 3.174], [7.914, 6.332, 4.135], [2.884, 1.502, 9.374], [2.088, 9.503, 0.567], [10.284, 0.94, 4.844], [7.608, 10.431, 5.203], [5.54, 10.862, 8.497], [8.162, 5.81, 10.099], [10.749, 9.108, 3.183], [8.693, 9.083, 9.649], [0.442, 5.488, 4.668], [3.363, 6.04, 10.294], [5.605, 3.337, 9.345], [4.953, 5.308, 4.798], [10.52, 6.594, 1.288], [4.745, 0.068, 2.818], [7.122, 0.912, 0.647], [3.022, 9.002, 8.445], [7.693, 9.128, 2.111]], "O": [[1.275, 5.795, 10.493], [2.689, 5.939, 4.286], [7.368, 6.35, 8.23], [6.711, 1.388, 9.649], [9.612, 7.411, 10.497], [3.616, 8.062, 0.881], [9.881, 5.218, 8.558], [2.982, 0.088, 1.738], [9.491, 5.916, 5.587], [6.672, 9.117, 9.145], [1.779, 9.395, 6.773], [1.723, 3.338, 8.701], [6.893, 0.39, 6.966], [5.29, 4.131, 3.084], [6.934, 7.37, 0.684], [4.402, 7.567, 9.273], [8.371, 2.1, 1.765], [9.743, 10.262, 6.066], [0.355, 2.474, 0.611], [0.41, 7.707, 4.843], [0.35, 10.596, 1.036], [1.06, 0.643, 8.829], [3.795, 10.476, 9.79], [3.929, 5.443, 1.264], [1.257, 4.074, 5.975], [8.973, 10.295, 3.503], [10.793, 2.339, 3.477], [3.964, 2.724, 10.608], [9.626, 4.867, 0.387], [4.475, 1.742, 7.96], [4.61, 6.973, 6.054], [10.053, 8.365, 8.02], [0.078, 5.171, 2.715], [6.976, 3.255, 7.664], [9.533, 2.263, 6.415], [5.849, 6.835, 3.426], [9.416, 10.846, 8.843], [3.329, 8.771, 4.17], [2.465, 2.833, 2.815], [5.615, 1.773, 1.939], [9.856, 2.472, 9.21], [5.967, 10.107, 1.208], [1.09, 7.953, 1.928], [4.016, 1.001, 4.718], [7.004, 1.622, 4.717], [6.941, 4.91, 5.379], [1.94, 6.583, 7.545], [7.979, 4.786, 2.667], [4.268, 4.893, 8.786], [6.169, 9.78, 3.8], [7.542, 8.183, 5.653], [1.423, 8.656, 9.705], [4.093, 3.692, 5.896], [6.584, 4.568, 10.783], [0.937, 10.703, 3.847], [8.559, 10.268, 0.462], [9.123, 7.635, 2.743], [4.672, 9.429, 7.141], [1.389, 1.322, 5.934]], "Zn": [[5.259, 8.326, 4.66], [0.069, 10.155, 7.731]]}}, "structure_relaxed_by_dft": {"cubic_cell_side_angstrom": 10.916, "positions_angstrom": {"In": [[8.263, 1.572, 8.035], [2.492, 2.735, 4.827], [5.371, 8.606, 10.783], [0.343, 2.398, 7.451], [2.791, 4.641, 7.389], [2.992, 7.056, 2.57], [9.826, 3.534, 2.026], [1.217, 1.23, 2.207], [6.123, 5.614, 1.63], [4.039, 3.229, 1.621], [5.583, 2.106, 6.15], [2.438, 7.549, 5.71], [0.12, 3.992, 10.022], [9.602, 8.062, 6.015], [0.28, 6.921, 8.922], [8.288, 4.777, 6.992], [2.55, 10.544, 5.244], [10.351, 0.771, 10.481], [5.9, 7.618, 7.576], [7.025, 2.926, 3.179], [7.892, 6.326, 4.124], [2.858, 1.481, 9.366], [2.081, 9.466, 0.555], [10.25, 0.955, 4.838], [7.583, 10.417, 5.182], [5.51, 10.825, 8.452], [8.127, 5.804, 10.079], [10.728, 9.127, 3.114], [8.662, 9.05, 9.602], [0.438, 5.474, 4.645], [3.348, 6.031, 10.272], [5.584, 3.317, 9.321], [4.935, 5.289, 4.788], [10.528, 6.574, 1.262], [4.719, 0.05, 2.809], [7.084, 0.916, 0.645], [3.003, 8.947, 8.404], [7.67, 9.099, 2.098]], "O": [[1.262, 5.776, 10.479], [2.685, 5.909, 4.277], [7.365, 6.31, 8.193], [6.679, 1.374, 9.614], [9.59, 7.394, 10.463], [3.624, 8.041, 0.879], [9.886, 5.183, 8.509], [2.97, 0.093, 1.709], [9.47, 5.904, 5.563], [6.649, 9.085, 9.089], [1.754, 9.367, 6.755], [1.728, 3.33, 8.698], [6.866, 0.387, 6.942], [5.277, 4.118, 3.084], [6.915, 7.347, 0.652], [4.394, 7.533, 9.223], [8.357, 2.101, 1.741], [9.691, 10.25, 6.05], [0.36, 2.445, 0.618], [0.416, 7.698, 4.803], [0.321, 10.526, 1.084], [1.037, 0.629, 8.858], [3.793, 10.409, 9.765], [3.913, 5.423, 1.267], [1.241, 4.074, 5.979], [8.95, 10.293, 3.477], [10.777, 2.373, 3.499], [3.971, 2.672, 10.593], [9.589, 4.851, 0.383], [4.429, 1.725, 7.93], [4.583, 6.936, 6.05], [10.02, 8.338, 7.979], [0.12, 5.153, 2.687], [6.935, 3.242, 7.635], [9.484, 2.312, 6.393], [5.83, 6.826, 3.409], [9.373, 10.818, 8.808], [3.331, 8.761, 4.149], [2.47, 2.811, 2.817], [5.607, 1.761, 1.958], [9.81, 2.465, 9.201], [5.948, 10.075, 1.195], [1.112, 7.928, 1.921], [4.018, 1.01, 4.712], [7.012, 1.623, 4.713], [6.925, 4.879, 5.355], [1.942, 6.58, 7.53], [7.971, 4.783, 2.66], [4.259, 4.871, 8.782], [6.16, 9.757, 3.781], [7.509, 8.151, 5.632], [1.423, 8.598, 9.684], [4.077, 3.686, 5.889], [6.567, 4.537, 10.761], [0.947, 10.692, 3.859], [8.543, 10.252, 0.446], [9.106, 7.618, 2.723], [4.642, 9.399, 7.076], [1.383, 1.322, 5.955]], "Zn": [[5.255, 8.316, 4.674], [0.069, 10.138, 7.717]]}}, "run_times": ["melt and quench on the learned potential PET-MAD-S 1.6, 3 runs (99 atoms): 10,284 to 15,269 s each on 4 vCPUs (AMD EPYC, Intel Xeon).", "r²SCAN+rVV10 relaxation in VASP, 6 runs (99 atoms): 712 to 6,640 s each on 16 vCPUs (AMD EPYC, Intel Xeon).", "r²SCAN response to a field in VASP, 4 runs (99 atoms): 2,203 to 2,437 s each on 16 vCPUs (AMD EPYC).", "r²SCAN+rVV10 force constants in VASP, 4 runs (99 atoms): 1,058 to 1,965 s each on 16 vCPUs (AMD EPYC).", "r²SCAN+rVV10 elastic constants in VASP, 6 runs (99 atoms): 2,100 to 4,121 s each on 16 vCPUs (AMD EPYC, Intel Xeon).", "HSE06 levels in VASP, 4 runs (99 atoms): 229 to 376 s each on 16 vCPUs (AMD EPYC, Intel Xeon).", "r²SCAN optical spectrum in VASP, 4 runs (99 atoms): 1,467 to 3,694 s each on 16 vCPUs (AMD EPYC, Intel Xeon).", "melt and quench on the learned potential PET-MAD-S 1.6 (with VASP's single points, to correct its pressure), 3 runs (99 atoms): 2,911 to 13,406 s each on 16 vCPUs (AMD EPYC, Intel Xeon)."]}